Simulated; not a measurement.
{"formula": "Y6AgZn5", "space_group": "Cmmm", "property": "optical response and colour of a metal", "method": {"name": "r²SCAN", "program": "dft", "known_error": "In our tests on 21 metals, its reflectance near 633 nm missed the measured one by 4 percentage points in the median, but by 19 to 28 in copper, TiN and AuAl₂, and in an earlier test by 38 in VN."}, "notes": ["The spectrum is that of independent particles, without local fields or spin–orbit coupling. The free electrons' damping isn't calculated, but taken as 0.1 eV. The transitions between bands are smeared by 0.1 eV, and their lifetimes, which would smooth peaks and dips, are left out.", "A reflectance is a flat surface's at normal incidence, and the colour is that of its mirror reflection in daylight. They and ε are means over polarisations. The film is free-standing and has that mean ε, and the sunlight is AM1.5G. The sphere is far smaller than the wavelength, and a value for a range is a mean over photon energy. The dip is the lowest clear local minimum from 390 to 750 nm, and its place is only rough.", "The lowest plasmon is taken as the first energy at which ε₁ rises through zero with an ε₂ under 2, or under 5 if that zero is sharp. The strongest peak of energy loss can lie far higher. Over 8 eV ε₁ often grazes zero, so the plasmon can be many eV wide, and another zero could have counted. Its energy hasn't been tested against measurement."], "structure": {"cell": {"a": 5.051, "b": 15.152, "c": 7.17}, "sites": [["Y", "4k", 0, 0, 0.2538], ["Y", "8n", 0, 0.332, 0.252], ["Ag", "2b", 0.5, 0, 0], ["Zn", "2c", 0.5, 0, 0.5], ["Zn", "4i", 0, 0.1681, 0], ["Zn", "4j", 0, 0.167, 0.5]], "relaxed_in": "r²SCAN", "starting_structure": "a calculated one from the Alexandria database"}, "values": {"unscreened_plasma_energy_of_free_electrons_eV": 3.46, "least_unscreened_plasma_energy_over_polarisations_eV": 3.16, "polarisation_of_plasmon_and_onset": "along c", "lowest_plasmon_eV": 12.5, "interband_onset_eV": null, "reflectance_percent": {"450 nm": 46, "550 nm": 47, "633 nm": 49, "650 nm": 49}, "permittivity_at_633_nm": {"ε1": 0.69, "ε2": 16}, "dip_in_reflectance": {"wavelength_nm": 390, "reflectance_percent": 44}, "interband_ε2": {"0.5 eV": 34, "0.75 eV": 17, "1 eV": 16, "1.25 eV": 18, "1.5 eV": 18, "2 eV": 15, "3 eV": 12, "5 eV": 4.1}, "colour_CIELAB": {"L*": 74, "a*": 1, "b*": 1, "C*": 2}, "sunlight_absorbed_by_an_opaque_piece_percent": 47, "daylight_through_a_10_nm_film_percent": 30, "width_of_hyperbolic_range_eV": 0.0, "absorption_of_a_small_sphere_in_water_um2_per_um3": {"400 to 700 nm": 18, "700 to 1350 nm": 7.5}, "mean_interband_ε2_from_800_to_2500_nm": 19}, "ground_state": {"method": "r²SCAN", "program": "dft", "energy_above_hull_meV_per_atom": 2, "magnetic_order": "none"}, "notes_on_the_results": {"notes": ["The free electrons' plasma energy is 3.46 eV (3.5 along a, 3.2 along b and 3.7 along c). The plasmon is given for light polarised along c, where the crystal conducts best. That polarisation's ε₁ first rises through zero at 1.09 eV, but with an ε₂ of 18 that is too damped to count as a plasmon. The lowest zero that is sharp, or has little loss, is the plasmon at 12.50 eV.", "Up to 8 eV, the mean ε₂ of the transitions between bands has a local peak of 6.2 at 6.6 eV. For light polarised along c, the ε₂ of the transitions between bands is already over 1 at 0.3 eV, the lowest energy that is looked at, so no onset is given. A clear window, in which it stays under 1 just above the plasmon, is looked for only where the plasmon lies under 5 eV.", "The absorption of a small sphere of it in water has no strong, clear peak between 0.5 and 5 eV, but rises to 119 μm² per μm³ by 5 eV. The sphere's plasmon needs ε₁ near −3.5 and a small ε₂.", "From 2.68 eV to 3.04 eV, ε₁ is negative for one polarisation and positive for another, and that is the widest of several such stretches. But to count as hyperbolic it has to be larger in size than ε₂ in both, and no such range is 0.05 eV wide. Within that stretch it comes nearest at 2.91 eV, where ε is 0.17 + 12i along a, 0.15 + 12i along b and −0.17 + 12i along c."]}, "run_times": {"this_property": ["r²SCAN single point with independent-particle optics (12 atoms, 216 k-points, 108-point k-mesh for the optics, 181 bands, k·p interpolation between the k-points): 1.7 min on 4 vCPUs (AMD EPYC)."]}}